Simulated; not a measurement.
{"formula": "Ca3Bi2O", "space_group": "Cmcm", "property": "plasma frequency and Fermi velocity", "method": {"name": "r²SCAN+rVV10", "program": "The DFT code and BoltzTraP2 26.3.1", "known_error": "In our tests on 28 metals, its plasma frequencies missed the measured ones by 13% in the median and were mostly too high, most of all in the magnets Fe and FeSn, at 1.7 and 2.6 times the measured."}, "notes": ["BoltzTraP2 interpolated the bands from 5863 irreducible k-points. The sums over the Fermi surface are at 300 K, without spin–orbit coupling. The plasma frequency is Drude's, unscreened. All electrons are taken to have one mean free path λ, which isn't calculated. Correlations that make electrons heavier are left out."], "caution": "Some of these results are doubtful; see the notes after them.", "values": {"plasma_frequency_eV": 4.89, "rms_fermi_velocity_1e5_m_per_s": 13.9, "resistivity_times_mean_free_path_1e-16_ohm_m2": 28.5, "lowest_plasma_frequency_eV": 0.14, "highest_plasma_frequency_eV": 6.83, "resistivity_times_mean_free_path_along_best_axis_1e-16_ohm_m2": 14.0, "resistivity_times_mean_free_path_along_worst_axis_1e-16_ohm_m2": null}, "structure": {"cell": {"a": 3.694, "b": 24.343, "c": 7.025}, "sites": [["Ca", "4c", 0, 0.2033, 0.25], ["Ca", "8f", 0, 0.4039, 0.5041], ["Bi", "4c", 0, 0.0016, 0.25], ["Bi", "4c", 0, 0.818, 0.25], ["O", "4c", 0, 0.6498, 0.25]], "relaxed_in": "r²SCAN+rVV10", "starting_structure": "a calculated one from the Alexandria database"}, "ground_state": {"method": "r²SCAN+rVV10", "program": "dft", "energy_above_hull_meV_per_atom": 38, "magnetic_order": "none"}, "notes_on_the_results": {"notes": ["The plasma frequency is 6.83 eV along a, 5.01 along c and 0.14 along b, with a root mean square of 4.89. On their own k-mesh, these sums have 0.13 states per eV and atom at the Fermi level.", "The resistivity times λ is 14.0 × 10⁻¹⁶ Ω m² along a, 29.3 along c and 30000 along b, with a harmonic mean of 28.5. A product of over 999 isn't given as a value, since it is only rough, and the k-mesh's noise can make it far too low.", "A plasma frequency under 0.2 eV may be mostly the k-mesh's noise."]}, "run_times": {"this_property": ["r²SCAN+rVV10 single point with band energies, 14 runs (12 atoms, 144 k-points): from 14 s (bands at 64 k-points) to 1.9 min (bands at 1,954 k-points) on 16 vCPUs (AMD EPYC), summing to 11 min.", "BoltzTraP2, band interpolation and Boltzmann transport, 5 runs (12 atoms, 5 bands): from 9 s (64 irreducible k-points) to 31 s (2,108 irreducible k-points) on 4 vCPUs, summing to 73 s.", "BoltzTraP2, band interpolation and Boltzmann transport (12 atoms, 5 bands, 5,863 irreducible k-points): 4.7 min on 32 vCPUs (AMD EPYC).", "Together these used 5.5 vCPU-hours."]}}